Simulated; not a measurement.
{"formula": "SrZnBi2", "space_group": "I4/mmm", "property": "Bader charges", "method": {"name": "r²SCAN+rVV10, with Bader's analysis of the density", "program": "our DFT code", "known_error": "In our tests on over 100 crystals, our DFT code's and VASP's mean charges of an element differed by 0.01 e in the median, and by about 0.3 e at most, in perchlorates, where our DFT code's match a calculation with all the electrons."}, "notes": ["Sites are numbered by element in the order of the structure's list, and are given only where an element's atoms differ by 0.05 e or more.", "A Bader charge is not an oxidation state: in a salt it's usually smaller, and in an alloy it also counts how the atoms share the space.", "Our own script averages the atoms' charges, and gives any maximum of the density on a bond between two like atoms of a non-metal or metalloid to those atoms.", "Electrons between the atoms, as in an electride, count as an atom's unless the density has a maximum there.", "The values leave out spin–orbit coupling."], "values": {"mean_charges_e": {"Sr": 1.38, "Zn": 0.18, "Bi": -0.78}, "charges_of_unlike_sites_e": {"Bi1": -0.6, "Bi2": -0.96}, "mean_basin_volumes_Å3": {"Sr": 20.6, "Zn": 18.6, "Bi": 38.9}}, "structure": {"cell": {"a": 4.539, "c": 22.73}, "sites": [["Sr", "4e", 0, 0, 0.1188], ["Zn", "4d", 0, 0.5, 0.25], ["Bi", "4c", 0, 0.5, 0], ["Bi", "4e", 0, 0, 0.3258]], "relaxed_in": "r²SCAN+rVV10", "starting_structure": "a calculated one from the Materials Project"}, "ground_state": {"method": "r²SCAN+rVV10", "program": "our DFT code", "energy_above_hull_meV_per_atom": 18, "magnetic_order": "none"}, "notes_on_the_results": {"notes": ["The remaining notes are on the crystal's structure and ground state.", "Spin–orbit coupling takes the ground state's density of states at the Fermi level from 0.16 to 0.19 per eV per atom."]}, "run_times": {"this_property": ["Our DFT code, r²SCAN+rVV10 single point with Bader charges (8 atoms, 512 k-points): 26 s on 4 vCPUs (AMD EPYC)."]}}